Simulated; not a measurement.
{"material": "amorphous Hf₀.₇Lu₀.₃O₁.₈₅ on Si", "family": "amorphous insulators on silicon, germanium and other cubic channels", "design": {"channel": "Si", "host": "Hf", "guest": "Lu", "share": 0.3, "nitrogen": 0}, "what": "one periodic stack of amorphous Hf₀.₇Lu₀.₃O₁.₈₅ and Si(001), with two interfaces", "formula": "Hf28Lu12O90Si88", "method": "A stack is periodic, with two abrupt interfaces on Si(001), and has no native oxide, interlayer, hydrogen or fixed charge. The insulator has just enough extra anions to take the electrons of the faces' cut bonds. The insulator was melted and quenched between the faces by the learned potential PET-MAD, with every mass set to 25 u, under restraints that keep the channel whole, its back bonds free of anions, the anions apart and the film unpolarised. Then r²SCAN relaxed it for up to about eight steps at one k-point, with the channel's inner planes held, and lined up the two sides by the potentials at their atoms. The insulator's edges are medians over 6 cells of the glass alone, which PET-MAD quenched and r²SCAN relaxed. They are from PBE0 with 1/ε∞ of exact exchange, in one snapshot of PET-MAD's zero-point and 300 K vibrations. The channel's edges are HSE06's at r²SCAN's lattice, with the valence edge raised as spin–orbit coupling raises r²SCAN's. The code is our DFT code, but for the channel's lattice and spin–orbit shift and the glass's ε∞, which are VASP's.", "check_against_measurements": {"summary": "This method failed its check, against internal photoemission from one group on 12 channels and photoemission from seven groups on silicon. Between channels, a change in the insulator's conduction edge over the channel's valence edge was 0.68 eV off (root mean square), where 0.5 was allowed and predicting no change gives 0.70. A change of insulator was 0.69 eV off for electrons, against 0.64, and 0.87 for holes, against 0.92. Without silica, both were about twice as far off as predicting no change. Against internal photoemission, the conduction edges of insulators other than silica lay 0.5 eV too low on silicon, on average, and 0.5 eV too high on germanium. Barriers for holes were 0.7 eV too high on average, and Al₂O₃'s and HfO₂'s on silicon 0.9 to 2.3 eV too high. Nine of the alloy channels weren't compared, SiGe among them. The channel's gap, which the barrier for electrons subtracts, is unchecked, as are the density, the permittivity and the bonds.", "properties": {}}, "caveats": ["The potential feels no long-range field, and it sets where the ions near the interface end up, and so the interface's dipole. Melting eight pairs again in r²SCAN moved their mean barriers by up to 0.7 eV, and the standard errors leave that out.", "A stack has a gap if r²SCAN gives it over 0.3 eV at its one k-point. The others are averaged in, and the mean is unsound if they are the majority.", "By our own rule, a cell is partly crystallised if its cations' strongest Bragg peak is over half a perfect crystal's. Glassy ones have 0.15 to 0.4 of it, and some lie between.", "The hybrid's gaps of these glasses can miss those of real films by about 2 eV either way. Silica's is 9.9 eV against a measured 8.9 (Afanas'ev and Stesmans, 2000)."], "against_photoemission": "This very pair wasn't compared. In the check's HfO₂ on Si, the insulator's conduction edge over the channel's valence edge is 0.65 eV below the median of 3 series of measurements (whose values span 0.1 eV), and the barrier for holes is 1.12 eV above the median of 6 series of measurements (whose values span 0.6 eV). In the check's Hf₀.₇Si₀.₃O₂ on Si, the insulator's conduction edge over the channel's valence edge is 0.37 eV below the median of 2 series of measurements (whose values span 0.5 eV), and the barrier for holes is 1.20 eV above the median of 2 series of measurements (whose values span 0.6 eV). In the check's Hf₀.₉Si₀.₁O₂ on Si, the insulator's conduction edge over the channel's valence edge is 0.25 eV below one group's measured value, and the barrier for holes is 0.63 eV above one group's measured value. This design may miss by another amount.", "this_stack": {"electron_barrier_ev": 1.58, "hole_barrier_ev": 3.404, "r2scan_gap_at_one_k_point_ev": 1.234}, "mean_of_all_stacks": {"electron_barrier_ev": 1.491, "hole_barrier_ev": 3.492, "percent_with_a_gap": 100.0}, "partly_crystallised": false, "strongest_bragg_peak_of_the_cations": 0.277, "mean_atom_of_the_channel_faces": {"bonds_to_insulator_anions": 2.0, "bonds_to_insulator_cations": 0.0, "bonds_along_the_face": 0.0, "share_with_under_four_bonds": 0.0}, "largest_force_left_ev_angstrom": 0.212, "quench_ps": 14.1, "structure_from_learned_potential": {"lattice_angstrom": [[10.88, 0.0, 0.0], [0.0, 10.88, 0.0], [0.0, 0.0, 30.992]], "sites_fractional": [["Si", 0.0296, 0.0317, 0.4421], ["Si", 0.2388, 0.2315, 0.4312], ["Si", 0.9799, 0.4763, 0.4383], ["Si", 0.2605, 0.7739, 0.4414], ["Si", 0.4618, 0.9869, 0.4395], ["Si", 0.7617, 0.2816, 0.4436], ["Si", 0.5184, 0.51, 0.4377], ["Si", 0.7255, 0.7336, 0.4486], ["Si", 0.1191, 0.373, 0.393], ["Si", 0.3687, 0.1156, 0.3883], ["Si", 0.1207, 0.8792, 0.3966], ["Si", 0.3693, 0.6252, 0.3989], ["Si", 0.6274, 0.3753, 0.3931], ["Si", 0.8715, 0.1297, 0.401], ["Si", 0.6201, 0.8772, 0.402], ["Si", 0.8703, 0.6285, 0.3999], ["Si", 0.9943, 0.2457, 0.3513], ["Si", 0.2428, 0.9922, 0.3482], ["Si", 0.9965, 0.7495, 0.3537], ["Si", 0.2487, 0.501, 0.3522], ["Si", 0.4999, 0.2485, 0.3505], ["Si", 0.7487, 0.0, 0.3556], ["Si", 0.5, 0.7497, 0.354], ["Si", 0.7514, 0.505, 0.3514], ["Si", 0.125, 0.125, 0.3072], ["Si", 0.375, 0.375, 0.3072], ["Si", 0.125, 0.625, 0.3072], ["Si", 0.375, 0.875, 0.3072], ["Si", 0.625, 0.125, 0.3072], ["Si", 0.875, 0.375, 0.3072], ["Si", 0.625, 0.625, 0.3072], ["Si", 0.875, 0.875, 0.3072], ["Si", 0.0, 0.0, 0.2633], ["Si", 0.25, 0.25, 0.2633], ["Si", 0.0, 0.5, 0.2633], ["Si", 0.25, 0.75, 0.2633], ["Si", 0.5, 0.0, 0.2633], ["Si", 0.75, 0.25, 0.2633], ["Si", 0.5, 0.5, 0.2633], ["Si", 0.75, 0.75, 0.2633], ["Si", 0.125, 0.375, 0.2194], ["Si", 0.375, 0.125, 0.2194], ["Si", 0.125, 0.875, 0.2194], ["Si", 0.375, 0.625, 0.2194], ["Si", 0.625, 0.375, 0.2194], ["Si", 0.875, 0.125, 0.2194], ["Si", 0.625, 0.875, 0.2194], ["Si", 0.875, 0.625, 0.2194], ["Si", 0.0, 0.25, 0.1755], ["Si", 0.25, 0.0, 0.1755], ["Si", 0.0, 0.75, 0.1755], ["Si", 0.25, 0.5, 0.1755], ["Si", 0.5, 0.25, 0.1755], ["Si", 0.75, 0.0, 0.1755], ["Si", 0.5, 0.75, 0.1755], ["Si", 0.75, 0.5, 0.1755], ["Si", 0.125, 0.125, 0.1316], ["Si", 0.375, 0.375, 0.1316], ["Si", 0.125, 0.625, 0.1316], ["Si", 0.375, 0.875, 0.1316], ["Si", 0.625, 0.125, 0.1316], ["Si", 0.875, 0.375, 0.1316], ["Si", 0.625, 0.625, 0.1316], ["Si", 0.875, 0.875, 0.1316], ["Si", 0.9963, 0.003, 0.088], ["Si", 0.2445, 0.254, 0.0884], ["Si", 0.003, 0.5008, 0.0854], ["Si", 0.2503, 0.7473, 0.0855], ["Si", 0.5013, 0.9968, 0.0855], ["Si", 0.7527, 0.2469, 0.0876], ["Si", 0.4971, 0.502, 0.089], ["Si", 0.7442, 0.7579, 0.0868], ["Si", 0.1312, 0.3763, 0.0389], ["Si", 0.363, 0.1213, 0.0472], ["Si", 0.1169, 0.8749, 0.0451], ["Si", 0.3799, 0.6213, 0.0405], ["Si", 0.6209, 0.3721, 0.0483], ["Si", 0.8767, 0.1271, 0.0409], ["Si", 0.6255, 0.8794, 0.0361], ["Si", 0.8722, 0.6319, 0.0457], ["Si", 0.0197, 0.2343, 0.9959], ["Si", 0.218, 0.0196, 0.0024], ["Si", 0.9762, 0.7721, 0.9998], ["Si", 0.296, 0.4612, 0.9956], ["Si", 0.4869, 0.2504, 0.0074], ["Si", 0.7775, 0.9886, 0.9916], ["Si", 0.5231, 0.7218, 0.9937], ["Si", 0.7278, 0.5166, 0.0077], ["O", 0.9469, 0.4847, 0.5515], ["Hf", 0.5214, 0.2498, 0.6616], ["Hf", 0.0806, 0.5929, 0.536], ["O", 0.0429, 0.3718, 0.7739], ["O", 0.5021, 0.9527, 0.8908], ["O", 0.6813, 0.5033, 0.8044], ["O", 0.6645, 0.8879, 0.6188], ["O", 0.9401, 0.0032, 0.8654], ["O", 0.2081, 0.732, 0.4888], ["O", 0.6696, 0.8037, 0.8407], ["O", 0.844, 0.4186, 0.6207], ["O", 0.2145, 0.9882, 0.8482], ["O", 0.9463, 0.5615, 0.8077], ["O", 0.3666, 0.6467, 0.6503], ["O", 0.0453, 0.5201, 0.8905], ["O", 0.7086, 0.7045, 0.7543], ["O", 0.3981, 0.3517, 0.9804], ["O", 0.6175, 0.621, 0.4542], ["Hf", 0.0612, 0.4019, 0.8374], ["O", 0.2009, 0.1446, 0.6908], ["Hf", 0.3186, 0.0921, 0.5872], ["O", 0.3955, 0.3903, 0.6509], ["O", 0.8395, 0.9785, 0.5628], ["O", 0.7164, 0.1184, 0.8628], ["Lu", 0.7193, 0.0869, 0.6084], ["O", 0.5053, 0.4575, 0.4882], ["Hf", 0.9413, 0.8666, 0.7477], ["Lu", 0.0591, 0.8058, 0.6505], ["Hf", 0.3242, 0.9813, 0.9002], ["O", 0.214, 0.9872, 0.5413], ["O", 0.9896, 0.9796, 0.4885], ["O", 0.3639, 0.88, 0.4591], ["Lu", 0.3361, 0.5076, 0.7017], ["Hf", 0.3027, 0.8189, 0.5382], ["Hf", 0.7795, 0.9564, 0.8325], ["O", 0.1406, 0.4879, 0.7071], ["O", 0.1195, 0.1234, 0.9847], ["Hf", 0.3821, 0.201, 0.7707], ["O", 0.4388, 0.1018, 0.637], ["O", 0.177, 0.1495, 0.7718], ["O", 0.8737, 0.7663, 0.6332], ["Hf", 0.3665, 0.4951, 0.8066], ["O", 0.0434, 0.7043, 0.9599], ["O", 0.7285, 0.2612, 0.7694], ["O", 0.9375, 0.187, 0.7128], ["Hf", 0.0007, 0.5458, 0.7449], ["O", 0.3808, 0.157, 0.9037], ["O", 0.2926, 0.3509, 0.7477], ["Hf", 0.8734, 0.485, 0.9123], ["O", 0.7521, 0.0546, 0.9441], ["O", 0.0489, 0.9609, 0.6115], ["O", 0.2858, 0.7787, 0.8839], ["O", 0.2422, 0.3933, 0.8468], ["Hf", 0.0081, 0.3476, 0.5868], ["O", 0.8712, 0.3812, 0.4551], ["Hf", 0.5901, 0.6117, 0.5254], ["O", 0.6588, 0.6183, 0.6638], ["O", 0.6284, 0.6146, 0.9885], ["Lu", 0.2455, 0.7909, 0.816], ["O", 0.8883, 0.1728, 0.6239], ["Lu", 0.5, 0.7379, 0.8775], ["Lu", 0.6688, 0.3227, 0.8309], ["Hf", 0.5789, 0.1215, 0.9121], ["O", 0.3764, 0.0048, 0.76], ["O", 0.795, 0.4518, 0.9675], ["O", 0.4309, 0.7678, 0.81], ["Lu", 0.338, 0.5162, 0.5975], ["O", 0.04, 0.9566, 0.6962], ["O", 0.6555, 0.3905, 0.6786], ["Hf", 0.4884, 0.2523, 0.4986], ["O", 0.3754, 0.9018, 0.5938], ["O", 0.0449, 0.222, 0.8528], ["O", 0.554, 0.1604, 0.9739], ["O", 0.6654, 0.001, 0.7825], ["Hf", 0.7162, 0.7938, 0.67], ["O", 0.8875, 0.8099, 0.8066], ["Hf", 0.4103, 0.8229, 0.651], ["O", 0.8632, 0.4638, 0.7161], ["Lu", 0.1752, 0.6454, 0.9179], ["O", 0.9044, 0.0376, 0.7827], ["O", 0.5217, 0.4997, 0.5739], ["O", 0.6741, 0.256, 0.485], ["O", 0.4387, 0.5425, 0.8633], ["O", 0.8791, 0.8777, 0.9822], ["O", 0.6338, 0.274, 0.6078], ["Hf", 0.6699, 0.4813, 0.6176], ["O", 0.4952, 0.214, 0.7245], ["Hf", 0.0685, 0.0656, 0.8205], ["O", 0.0619, 0.5385, 0.4752], ["O", 0.5773, 0.2998, 0.8953], ["Hf", 0.8367, 0.3106, 0.6737], ["O", 0.9992, 0.7158, 0.7163], ["O", 0.461, 0.3107, 0.8147], ["O", 0.7965, 0.9181, 0.7115], ["Hf", 0.8197, 0.7928, 0.5688], ["O", 0.5383, 0.8362, 0.6965], ["O", 0.2191, 0.6038, 0.7961], ["Lu", 0.5595, 0.8418, 0.7668], ["O", 0.2288, 0.6852, 0.5731], ["O", 0.2578, 0.8635, 0.6812], ["Hf", 0.044, 0.1104, 0.6525], ["Hf", 0.7814, 0.6514, 0.8201], ["O", 0.9685, 0.2795, 0.9493], ["O", 0.4653, 0.7327, 0.5306], ["Hf", 0.2186, 0.9935, 0.728], ["Lu", 0.6612, 0.5193, 0.7338], ["O", 0.2689, 0.9529, 0.9594], ["O", 0.7056, 0.1525, 0.679], ["O", 0.1669, 0.4482, 0.5744], ["O", 0.138, 0.135, 0.4516], ["O", 0.4946, 0.0756, 0.4796], ["Lu", 0.889, 0.1675, 0.8996], ["O", 0.1585, 0.1684, 0.6025], ["O", 0.4114, 0.2121, 0.5532], ["O", 0.9844, 0.745, 0.5522], ["O", 0.7786, 0.6095, 0.8837], ["O", 0.4763, 0.748, 0.9459], ["Hf", 0.1212, 0.2964, 0.7217], ["Hf", 0.7663, 0.1107, 0.7404], ["O", 0.271, 0.5004, 0.9452], ["O", 0.1184, 0.9035, 0.7749], ["O", 0.4644, 0.5383, 0.751], ["O", 0.3361, 0.2872, 0.4656], ["O", 0.9879, 0.2144, 0.5435], ["O", 0.7382, 0.7502, 0.5016], ["Lu", 0.389, 0.3608, 0.8985], ["Hf", 0.0208, 0.0394, 0.5488], ["O", 0.8505, 0.3529, 0.8694], ["O", 0.0411, 0.3152, 0.6585], ["O", 0.7138, 0.6302, 0.5742]]}, "structure_after_r2scan": {"lattice_angstrom": [[10.88, 0.0, 0.0], [0.0, 10.88, 0.0], [0.0, 0.0, 30.992]], "sites_fractional": [["Si", 0.031, 0.03, 0.4411], ["Si", 0.2388, 0.2291, 0.4315], ["Si", 0.9798, 0.4769, 0.437], ["Si", 0.2665, 0.7695, 0.4428], ["Si", 0.4635, 0.9845, 0.4394], ["Si", 0.7647, 0.2821, 0.4422], ["Si", 0.5184, 0.5077, 0.4357], ["Si", 0.7208, 0.7327, 0.4478], ["Si", 0.1203, 0.372, 0.3934], ["Si", 0.3686, 0.1136, 0.3889], ["Si", 0.1243, 0.8755, 0.398], ["Si", 0.3692, 0.6229, 0.3985], ["Si", 0.6287, 0.3732, 0.3922], ["Si", 0.8735, 0.1288, 0.4008], ["Si", 0.621, 0.8776, 0.4015], ["Si", 0.8691, 0.6294, 0.3999], ["Si", 0.9953, 0.2457, 0.3511], ["Si", 0.2426, 0.991, 0.3485], ["Si", 0.9974, 0.7497, 0.3537], ["Si", 0.2477, 0.4996, 0.3517], ["Si", 0.4991, 0.2468, 0.3504], ["Si", 0.7497, 0.0006, 0.3549], ["Si", 0.5, 0.7493, 0.3537], ["Si", 0.7516, 0.5056, 0.3509], ["Si", 0.125, 0.125, 0.3072], ["Si", 0.375, 0.375, 0.3072], ["Si", 0.125, 0.625, 0.3072], ["Si", 0.375, 0.875, 0.3072], ["Si", 0.625, 0.125, 0.3072], ["Si", 0.875, 0.375, 0.3072], ["Si", 0.625, 0.625, 0.3072], ["Si", 0.875, 0.875, 0.3072], ["Si", 0.0, 0.0, 0.2633], ["Si", 0.25, 0.25, 0.2633], ["Si", 0.0, 0.5, 0.2633], ["Si", 0.25, 0.75, 0.2633], ["Si", 0.5, 0.0, 0.2633], ["Si", 0.75, 0.25, 0.2633], ["Si", 0.5, 0.5, 0.2633], ["Si", 0.75, 0.75, 0.2633], ["Si", 0.125, 0.375, 0.2194], ["Si", 0.375, 0.125, 0.2194], ["Si", 0.125, 0.875, 0.2194], ["Si", 0.375, 0.625, 0.2194], ["Si", 0.625, 0.375, 0.2194], ["Si", 0.875, 0.125, 0.2194], ["Si", 0.625, 0.875, 0.2194], ["Si", 0.875, 0.625, 0.2194], ["Si", 0.0, 0.25, 0.1755], ["Si", 0.25, 0.0, 0.1755], ["Si", 0.0, 0.75, 0.1755], ["Si", 0.25, 0.5, 0.1755], ["Si", 0.5, 0.25, 0.1755], ["Si", 0.75, 0.0, 0.1755], ["Si", 0.5, 0.75, 0.1755], ["Si", 0.75, 0.5, 0.1755], ["Si", 0.125, 0.125, 0.1316], ["Si", 0.375, 0.375, 0.1316], ["Si", 0.125, 0.625, 0.1316], ["Si", 0.375, 0.875, 0.1316], ["Si", 0.625, 0.125, 0.1316], ["Si", 0.875, 0.375, 0.1316], ["Si", 0.625, 0.625, 0.1316], ["Si", 0.875, 0.875, 0.1316], ["Si", 0.9988, 0.0012, 0.0876], ["Si", 0.2474, 0.2521, 0.0881], ["Si", 0.0051, 0.5001, 0.0857], ["Si", 0.2518, 0.7462, 0.0857], ["Si", 0.503, 0.9963, 0.0856], ["Si", 0.7545, 0.2464, 0.0874], ["Si", 0.5014, 0.499, 0.0885], ["Si", 0.7464, 0.7572, 0.0869], ["Si", 0.135, 0.3775, 0.0389], ["Si", 0.3678, 0.121, 0.0462], ["Si", 0.1215, 0.8736, 0.0441], ["Si", 0.3839, 0.6223, 0.0409], ["Si", 0.6287, 0.3731, 0.0462], ["Si", 0.8812, 0.1285, 0.0407], ["Si", 0.6303, 0.8816, 0.036], ["Si", 0.8767, 0.6323, 0.0459], ["Si", 0.0255, 0.2355, 0.9963], ["Si", 0.2219, 0.0202, 0.0019], ["Si", 0.9795, 0.7702, 0.9993], ["Si", 0.3006, 0.464, 0.9966], ["Si", 0.4932, 0.2503, 0.0068], ["Si", 0.7857, 0.9896, 0.9917], ["Si", 0.5285, 0.7229, 0.9956], ["Si", 0.736, 0.5205, 0.0059], ["O", 0.9612, 0.4781, 0.5509], ["Hf", 0.5356, 0.2445, 0.6604], ["Hf", 0.0851, 0.5927, 0.5343], ["O", 0.0795, 0.3771, 0.7688], ["O", 0.5123, 0.9518, 0.8895], ["O", 0.6988, 0.5089, 0.802], ["O", 0.6566, 0.8721, 0.6238], ["O", 0.9625, 0.0156, 0.8623], ["O", 0.2173, 0.7236, 0.4908], ["O", 0.6888, 0.8036, 0.8381], ["O", 0.8615, 0.4094, 0.6185], ["O", 0.2262, 0.9921, 0.8471], ["O", 0.9701, 0.5654, 0.8009], ["O", 0.4045, 0.652, 0.643], ["O", 0.0725, 0.5211, 0.8866], ["O", 0.7349, 0.7047, 0.7464], ["O", 0.4028, 0.3536, 0.9806], ["O", 0.6138, 0.6199, 0.4538], ["Hf", 0.1154, 0.4289, 0.8306], ["O", 0.2215, 0.1379, 0.6881], ["Hf", 0.3341, 0.089, 0.5848], ["O", 0.4223, 0.3927, 0.6466], ["O", 0.8411, 0.972, 0.5634], ["O", 0.7305, 0.1116, 0.8611], ["Lu", 0.7292, 0.0766, 0.6103], ["O", 0.5047, 0.4538, 0.486], ["Hf", 0.9732, 0.8652, 0.744], ["Lu", 0.0762, 0.7926, 0.6413], ["Hf", 0.3338, 0.9849, 0.8995], ["O", 0.2161, 0.983, 0.5414], ["O", 0.9886, 0.977, 0.4875], ["O", 0.3715, 0.8736, 0.4605], ["Lu", 0.3614, 0.5142, 0.6962], ["Hf", 0.2958, 0.8143, 0.5426], ["Hf", 0.8048, 0.9563, 0.8297], ["O", 0.1659, 0.4945, 0.7019], ["O", 0.1237, 0.124, 0.9842], ["Hf", 0.404, 0.2084, 0.7681], ["O", 0.4617, 0.0945, 0.6332], ["O", 0.2123, 0.1494, 0.7696], ["O", 0.8833, 0.7658, 0.6303], ["Hf", 0.4127, 0.52, 0.8097], ["O", 0.044, 0.6997, 0.9587], ["O", 0.7508, 0.2556, 0.7685], ["O", 0.9599, 0.1804, 0.7099], ["Hf", 0.0167, 0.541, 0.7381], ["O", 0.3913, 0.1585, 0.9023], ["O", 0.3249, 0.3421, 0.7343], ["Hf", 0.899, 0.4824, 0.9106], ["O", 0.7621, 0.0566, 0.9438], ["O", 0.0588, 0.957, 0.6087], ["O", 0.3047, 0.7829, 0.8824], ["O", 0.2894, 0.3943, 0.8447], ["Hf", 0.032, 0.3439, 0.5854], ["O", 0.872, 0.3829, 0.4551], ["Hf", 0.5912, 0.5992, 0.5248], ["O", 0.683, 0.6073, 0.6627], ["O", 0.6338, 0.6171, 0.9875], ["Lu", 0.271, 0.7967, 0.8144], ["O", 0.9048, 0.1623, 0.623], ["Lu", 0.5207, 0.7411, 0.8806], ["Lu", 0.6878, 0.3248, 0.8288], ["Hf", 0.5919, 0.1196, 0.9102], ["O", 0.3994, 0.9725, 0.7645], ["O", 0.8072, 0.4681, 0.9642], ["O", 0.4524, 0.7284, 0.8096], ["Lu", 0.367, 0.5222, 0.5912], ["O", 0.0757, 0.9451, 0.6923], ["O", 0.6713, 0.3805, 0.6776], ["Hf", 0.493, 0.2517, 0.4969], ["O", 0.403, 0.9039, 0.5864], ["O", 0.0696, 0.2456, 0.847], ["O", 0.5599, 0.1657, 0.9713], ["O", 0.691, 0.9938, 0.7796], ["Hf", 0.7384, 0.7805, 0.6757], ["O", 0.9091, 0.8109, 0.803], ["Hf", 0.46, 0.8284, 0.6442], ["O", 0.8796, 0.4545, 0.7129], ["Lu", 0.1878, 0.6548, 0.9188], ["O", 0.9328, 0.0379, 0.7802], ["O", 0.5478, 0.4695, 0.5697], ["O", 0.6785, 0.2544, 0.4838], ["O", 0.4767, 0.5435, 0.8693], ["O", 0.8842, 0.8768, 0.9811], ["O", 0.654, 0.2623, 0.608], ["Hf", 0.6884, 0.4703, 0.6156], ["O", 0.512, 0.1817, 0.7214], ["Hf", 0.0908, 0.0854, 0.818], ["O", 0.0621, 0.5401, 0.4739], ["O", 0.5873, 0.2948, 0.8911], ["Hf", 0.8539, 0.3008, 0.6712], ["O", 0.013, 0.7112, 0.7109], ["O", 0.4919, 0.3302, 0.8047], ["O", 0.8296, 0.9207, 0.7081], ["Hf", 0.82, 0.7858, 0.5671], ["O", 0.5624, 0.8282, 0.6987], ["O", 0.2367, 0.5958, 0.8052], ["Lu", 0.5693, 0.8428, 0.7673], ["O", 0.1995, 0.7123, 0.5825], ["O", 0.3073, 0.8733, 0.676], ["Hf", 0.0624, 0.1017, 0.6513], ["Hf", 0.806, 0.6528, 0.8174], ["O", 0.977, 0.283, 0.9492], ["O", 0.4392, 0.679, 0.5424], ["Hf", 0.2517, 0.9836, 0.7237], ["Lu", 0.6801, 0.5159, 0.7308], ["O", 0.2718, 0.9551, 0.9579], ["O", 0.7243, 0.1459, 0.6786], ["O", 0.187, 0.4575, 0.5718], ["O", 0.1382, 0.1328, 0.4523], ["O", 0.4984, 0.0737, 0.4793], ["Lu", 0.9008, 0.1709, 0.8985], ["O", 0.177, 0.1667, 0.6025], ["O", 0.421, 0.2132, 0.5525], ["O", 0.9774, 0.7404, 0.5457], ["O", 0.8163, 0.6127, 0.8797], ["O", 0.4803, 0.7524, 0.9477], ["Hf", 0.1503, 0.2968, 0.7161], ["Hf", 0.7902, 0.1055, 0.7387], ["O", 0.2777, 0.5063, 0.9461], ["O", 0.1477, 0.895, 0.7703], ["O", 0.4837, 0.545, 0.7472], ["O", 0.3355, 0.2838, 0.4664], ["O", 0.0053, 0.2116, 0.5426], ["O", 0.7271, 0.7503, 0.5016], ["Lu", 0.4071, 0.365, 0.9018], ["Hf", 0.0227, 0.035, 0.5472], ["O", 0.8483, 0.3494, 0.8725], ["O", 0.0594, 0.3133, 0.6559], ["O", 0.7185, 0.6225, 0.5728]]}, "definitions": "The barrier for holes is the channel's valence edge less the insulator's, and that for electrons is the insulator's conduction edge less the channel's. By our own rule, the glass's valence edge passes over one filled level for every 20 anions, which in oxides usually puts it 0.2 to 0.7 eV under the highest, and with nitrogen can put it further. Its conduction edge passes over up to as many empty levels that are spread over fewer than ten atoms.", "run_times": ["r²SCAN and HSE06 on the channel's crystal in our DFT code (8 atoms): 26 s on 16 vCPUs (Intel Xeon).", "melt, quench and vibrations of the glass with PET-MAD, 6 runs (97 atoms): 1,562 to 2,015 s each on 4 vCPUs (AMD EPYC).", "r²SCAN relaxation of the glass in our DFT code, 6 runs (97 atoms): 125 to 621 s each on 16 vCPUs (AMD EPYC, Intel Xeon).", "levels of the glass in our DFT code, once with HSE06 and twice with dielectric-dependent PBE0, 6 runs (97 atoms): 399 to 731 s each on 16 vCPUs (AMD EPYC, Intel Xeon).", "melt and quench of the insulator on the channel with PET-MAD, 10 runs (218 atoms): 558 to 1,897 s each on 16 vCPUs (AMD EPYC, Intel Xeon).", "r²SCAN relaxation of the stack in our DFT code, 10 runs (218 atoms): 153 to 348 s each on 16 vCPUs (AMD EPYC, Intel Xeon)."]}